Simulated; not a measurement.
{"formula": "CaFeSn(PO4)3", "space_group": "R3c", "property": "dielectric response", "method": {"name": "r²SCAN+U (U = 2.5 eV on Fe) finite displacements for the vibrations and the Born charges, by forces and Berry phases, and HSE06 perturbation theory for the electronic permittivity, at 0 K, in its magnetic order", "program": "dft", "known_error": "In our tests of this method on magnetic insulators in which HSE06 gave a value, most of them with a U, the electronic permittivity was typically 5% from the measured one (12 crystals, whose mean errors reached 10%), and the static one typically 7% (15, many measured at room temperature, whose mean errors reached 21%)."}, "notes": ["Perturbation theory here doesn't take r²SCAN with spin, so the electronic permittivity is HSE06's, on the same structure.", "The indices and the reflectance, at normal incidence, hold well below the gap and above the vibrations, and the polarisability is by Clausius and Mossotti's relation. A single permittivity is a mean over directions, and the single index and the reflectance follow from the mean electronic permittivity. The principal indices are listed lowest first, and the birefringence is their spread.", "Tensors have x along a and y in the plane of a and b, and a Born tensor is that of the atom at its site's listed position, with a row for each direction of the field. An element's sites are numbered in the structure's order.", "The listed frequencies are harmonic, at Γ and transverse, with each degenerate set given once. Stability away from Γ wasn't calculated.", "The static permittivity is for a cell that keeps its shape, so it leaves out any part from a piezoelectric strain.", "The values leave out spin–orbit coupling.", "The remaining notes are on the crystal's structure and ground state.", "In our tests on oxides, the gap in r²SCAN with a U missed measured ones by 0.5 eV on average, and was about as often too wide as too narrow.", "r²SCAN+U can choose the wrong magnetic order, or give one to a crystal that really has none."], "values": {"static_permittivity": 8.21, "electronic_permittivity": 2.83, "ionic_permittivity": 5.38, "refractive_index": 1.68, "principal_refractive_indices": [1.679, 1.679, 1.689], "birefringence": 0.01, "reflectance_below_the_gap": 0.065, "electronic_polarisability_Å3_per_formula_unit": 21.4, "static_permittivity_tensor": [[8.47, 0, 0], [0, 8.47, 0], [0, 0, 7.67]], "electronic_permittivity_tensor": [[2.82, 0, 0], [0, 2.82, 0], [0, 0, 2.85]], "born_charges_e": [{"site": "Ca", "mean": 2.55, "tensor": [[2.29, 0.08, 0], [-0.08, 2.29, 0], [0, 0, 3.07]]}, {"site": "Fe", "mean": 4.02, "tensor": [[4.0, 0.11, 0], [-0.11, 4.0, 0], [0, 0, 4.06]]}, {"site": "Sn", "mean": 4.38, "tensor": [[4.34, -0.05, 0], [0.05, 4.34, 0], [0, 0, 4.46]]}, {"site": "P", "mean": 3.95, "tensor": [[3.95, -0.13, -0.22], [-0.06, 4.23, 0.17], [0.37, 0.43, 3.66]]}, {"site": "O1", "mean": -1.89, "tensor": [[-1.37, 0.55, 0.62], [0.62, -2.15, -1.12], [0.5, -0.99, -2.14]]}, {"site": "O2", "mean": -1.94, "tensor": [[-1.42, 0.7, 0.11], [0.8, -2.87, -0.14], [0.23, -0.32, -1.54]]}, {"site": "O3", "mean": -1.8, "tensor": [[-1.4, -0.42, -0.55], [-0.49, -1.79, -0.82], [-0.48, -0.73, -2.21]]}, {"site": "O4", "mean": -1.97, "tensor": [[-1.37, -0.69, -0.06], [-0.81, -2.9, -0.28], [-0.25, -0.49, -1.64]]}], "infrared_active_frequencies_cm-1": [71, 86, 104, 114, 127, 143, 143, 160, 167, 176, 195, 196, 201, 214, 217, 225, 233, 245, 280, 291, 304, 305, 322, 352, 358, 394, 411, 423, 439, 456, 471, 524, 535, 539, 542, 560, 565, 628, 643, 656, 949, 972, 1027, 1028, 1032, 1055, 1061, 1062, 1086, 1093, 1098, 1195], "permittivity_that_each_adds": [0.1, 0.03, 0.0, 0.23, 0.21, 0.03, 0.05, 0.0, 0.21, 0.01, 0.09, 0.45, 0.02, 0.03, 0.21, 0.11, 0.15, 0.79, 0.08, 0.08, 0.95, 0.06, 0.0, 0.02, 0.42, 0.12, 0.0, 0.01, 0.0, 0.0, 0.0, 0.01, 0.01, 0.0, 0.0, 0.01, 0.0, 0.1, 0.0, 0.01, 0.01, 0.22, 0.0, 0.07, 0.09, 0.16, 0.01, 0.01, 0.05, 0.02, 0.02, 0.08], "other_optical_frequencies_cm-1": [46, 119, 169, 206, 218, 233, 275, 334, 371, 420, 461, 537, 557, 678, 1044, 1098, 1166, 1221], "highest_polar_longitudinal_frequency_cm-1": 1267}, "structure": {"cell": {"a": 8.639, "c": 21.997}, "sites": [["Ca", "6a", 0, 0, -0.0001], ["Fe", "6a", 0, 0, 0.1445], ["Sn", "6a", 0, 0, 0.35], ["P", "18b", 0.0013, 0.2936, 0.246], ["O", "18b", 0.0072, 0.1973, 0.1894], ["O", "18b", 0.0172, 0.184, 0.9134], ["O", "18b", 0.1423, 0.4566, 0.9719], ["O", "18b", 0.1686, 0.4789, 0.2472]], "relaxed_in": "r²SCAN+U (U = 2.5 eV on Fe)", "starting_structure": "a calculated one from the Materials Project"}, "ground_state": {"method": "r²SCAN+U", "program": "dft", "energy_above_hull_meV_per_atom": 0, "magnetic_order": "antiferromagnetic"}, "notes_on_the_results": {"notes": ["Of the 5.38 that the ions add to the mean permittivity, 0.95 comes from the vibration at 304 cm⁻¹ (kinetic energy 48% O and 40% Fe), 0.79 from that at 245 cm⁻¹ (69% O, 11% Sn and 10% P) and 0.45 from that at 196 cm⁻¹ (77% O). The lowest vibration that adds 0.1 or more is at 114 cm⁻¹ (56% Ca, 21% O and 11% P), and adds 0.23. The polar vibrations' mean frequency, weighted by what each adds and taken over inverse squares, is 226 cm⁻¹. That leaves out those under 86 cm⁻¹, which together add only 0.10.", "The lowest optical vibration's kinetic energy is 100% O, and the highest one's 63% O and 37% P.", "For comparison, the crystal was relaxed again and calculated wholly in PBEsol, with a U of 3.5 eV on Fe. Its volume there is 0.3% larger. Its gap on the k-mesh is then 2.31 eV. That gives a mean electronic permittivity of 3.29 and a static one of 9.28, with the lowest vibration at 47 cm⁻¹. That relaxation, and any run in PBEsol with phonons or Berry phases, count in this record's times, but not in its values."]}, "run_times": {"this_property": ["r²SCAN+U finite-difference Γ-point phonons with their ground state (36 atoms, 50 k-points, spin-polarised): 57 min on 16 vCPUs (AMD EPYC).", "r²SCAN+U single point with Berry-phase polarisation, 31 runs (36 atoms, 4×4×4 k-mesh, spin-polarised): 1.9 to 7.0 min each on 16 vCPUs, summing to 1.8 h.", "r²SCAN+U single point with Berry-phase polarisation, 6 runs (36 atoms, 4×4×4 k-mesh, spin-polarised): 20 to 21 s each on one H100 GPU, summing to 2.0 min.", "HSE06 single point (36 atoms, 2×2×2 k-mesh, spin-polarised): 47 s on 16 vCPUs (AMD EPYC).", "HSE06 DFPT permittivity and Born charges with their ground state (36 atoms, 2×2×2 k-mesh, spin-polarised): 13 min on 32 vCPUs (AMD EPYC).", "PBEsol+U single point (36 atoms, 3×3×3 k-mesh, spin-polarised): 34 s on 4 vCPUs (AMD EPYC).", "PBEsol+U single point (36 atoms, 108 k-points, spin-polarised): 32 s on 16 vCPUs (AMD EPYC).", "PBEsol+U relaxation (36 atoms, 3×3×3 k-mesh, spin-polarised, 5 steps): 18 s on 16 vCPUs (AMD EPYC).", "PBEsol+U single point with band energies, 2 runs (36 atoms, 108 k-points, spin-polarised): 25 s (bands at 13 k-points) and 63 s (bands at 44 k-points) on 16 vCPUs (AMD EPYC).", "PBEsol+U DFPT Γ-point phonons, permittivity and Born charges with their ground state (36 atoms, 50 k-points, further k-points of its own for the field's response, spin-polarised): 6.5 min on 16 vCPUs (AMD EPYC).", "Together these used 53 vCPU-hours and 2.0 min of an H100."]}}